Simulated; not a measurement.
{"fragment": "NiHCl", "formula": "NiHCl", "face": "NiAl(100)", "about": "Part of a network of reactions for the thermal atomic layer deposition of NiAl on itself. The slab was cut from the crystal at rev-vdW-DF2's lattice (a = 2.881 Å), and is 8.6 Å thick, with its lowest 57% of atoms held and Al outermost. In rev-vdW-DF2 its surface energy is 26% above that of the lowest face that was tried, (110), at chemical potentials midway between those of the film's equilibria with its two neighbouring solids. In rev-vdW-DF2's tests of this slab with Cl, CO and an adatom, a finer k-mesh than the energies' moved an energy of adsorption by up to 0.02 eV (1.4%), a wider cell (where the site was the same) by 0.007 eV (0.4%), and more held layers by 0.03 eV (1.9%), where the percentages are of those energies' mean size.", "method": "Plane-wave PAW DFT. rev-vdW-DF2 made the structures and vibrations, from starts that learned potentials proposed, and r²SCAN+rVV10, optB88-vdW and RPBE are single points on those structures. optB88-vdW is close kin to rev-vdW-DF2, so their agreement shows little, and RPBE has no dispersion, so it binds large fragments too weakly. A star marks what is adsorbed. Each fragment is alone in its cell on a clean face, where a film that grows is crowded and rough. Energies are electronic, with no zero-point energy unless they say so. The slab is Al48Ni36, with its lowest 48 atoms held, in a cell of 1.00 nm² by 25 Å, with a dipole correction. Its k-mesh is 2×2 shifted for structures and 3×3 shifted for energies, which are extrapolated from a Gaussian smearing of 0.2 eV. Each energy had a search for lower electronic states. rev-vdW-DF2's also tested for a magnet, and the other methods have spin only where it found one. Free molecules and solids were relaxed in rev-vdW-DF2 too, in cells and meshes of their own, and each method has one cutoff for them and the slab. Atoms count as bonded within 1.22 times the sum of their covalent radii plus 0.1 Å, and hollows of different stacking aren't told apart. Wavenumbers are with the slab held still, so by the reduced mass the stretch of a bond to one of its atoms is too low, by up to about half where that atom is much the lighter.", "search": "The learned potential PET-MAD relaxed 40 starts, which were made by docking it at random sites. It then tried 16 changes to the lowest. Another learned potential relaxed 96 more starts. DFT relaxed 2 of the proposed structures.", "known_errors": ["Against 9 binding energies of H, O and small molecules on Ru, Rh and Ir, derived from measurements, the mean absolute error was 0.33 eV (29% of the mean size) in rev-vdW-DF2, 0.49 (43%) in r²SCAN+rVV10, 0.33 (29%) in optB88-vdW and 0.29 (25%) in RPBE. In rev-vdW-DF2, all of them were too strong. RPBE's error is mostly that of NH₃ and two alkanes, which it binds too weakly or not at all. In rev-vdW-DF2, 7 differences between them of over 0.2 eV (0.61 on average) were 25% off, and 100% had the right sign. So rev-vdW-DF2 missed our pass mark (0.2 eV and 25%, with differences under 50% off and 85% right in sign). Trends between faces are barely tested. No measured case had a halogen, a precursor or a large ligand, or was on Mo or a compound.", "In all 26 whole reactions that were checked against tabulated enthalpies (of metal halides, carbonyls and RuO₄), all four methods put the way from the gaseous precursor to the film too far uphill, by a mean 1.6 to 1.9 eV a molecule (47% to 57% of the mean size). Their spread doesn't show this error, and how it's shared among the steps is unknown.", "A random 75 early fragments were searched again, about three times as hard and from another seed. In rev-vdW-DF2 that found a state over 0.1 eV lower (3% of a mean formation energy) in 6 of them, by at most 0.8 eV. The larger ones among them had had about 50 to 65 starts on PET-MAD, where later ones have 112."], "first_starts_that_became_something_else_on_PET-MAD": {"NiCl* + H*": 2}, "formation_energy_eV": {"reaction": "Ni(solid) + HCl(g) → NiHCl*", "rev-vdW-DF2": -2.93, "r²SCAN+rVV10": -3.07, "optB88-vdW": -3.03, "RPBE": -2.58, "range": "0.49 eV, 17% of their mean size (0.14 eV without RPBE)", "signs": "agree"}, "in_rev-vdW-DF2": {"bonded": "Ni to 4 Al and 1 Ni; Cl to 1 Al; H to 1 Al", "bonds_to_the_slab_Å": {"Ni1–Al(s)": [2.35, 2.36, 2.4, 2.44], "Ni1–Ni(s)": [2.73], "Cl2–Al(s)": [2.28], "H3–Al(s)": [1.74]}, "own_bonds_Å": {"Ni1–Cl2": 2.34, "Ni1–H3": 1.65}, "bader_charge_e": -2.4, "bader_charges_e": {"Ni1": -1.1, "Cl2": -0.74, "H3": -0.56}, "work_function_eV": {"clean": 4.22, "with_it": 4.6}, "d_band_centre_of_the_bonded_atoms_when_clean_eV": -1.98, "largest_move_of_a_slab_atom_Å": 0.11, "poses_and_their_eV_above_it_on_the_structures_mesh": [["Ni to 4 Al and 1 Ni; Cl to 1 Al; H to 1 Al", 0.0], ["Ni to 4 Al and 1 Ni; Cl to 1 Al; H to 2 Al and 2 Ni", 1.38]], "structure_Å": "Ni1 0.00 0.00 1.30; Cl2 -1.99 -0.64 2.34; H3 -0.13 1.58 1.75; Ni(s) -0.06 -0.04 -1.43; Al(s) 0.43 -2.01 0.07; Al(s) -0.38 1.97 0.07; Al(s) 1.97 0.31 0.04; Al(s) -2.04 -0.48 0.06"}, "run_times": ["a search for a fragment's poses with the learned potential PET-MAD (87 atoms): 191 s on 16 vCPUs (Intel Xeon).", "relaxations with a learned potential, and not DFT (87 atoms): 8 s on one shared H100.", "rev-vdW-DF2 relaxation of a slab, 3 runs (84 to 87 atoms): 53 to 317 s each on 16 vCPUs (Intel Xeon).", "rev-vdW-DF2 single point on a slab, with a search for lower electronic states, 3 runs (84 to 87 atoms): 25 to 516 s each on 16 vCPUs (AMD EPYC, Intel Xeon).", "r²SCAN+rVV10 single point on a slab, with a search for lower electronic states, 2 runs (84 to 87 atoms): 148 to 214 s each on 16 vCPUs (Intel Xeon).", "optB88-vdW single point on a slab, with a search for lower electronic states, 2 runs (84 to 87 atoms): 33 to 37 s each on 16 vCPUs (AMD EPYC).", "RPBE single point on a slab, with a search for lower electronic states, 2 runs (84 to 87 atoms): 26 to 58 s each on 16 vCPUs (AMD EPYC, Intel Xeon).", "rev-vdW-DF2 force constants of an adsorbate by finite differences in the DFT code (87 atoms): 332 s on 16 vCPUs (AMD EPYC)."]}